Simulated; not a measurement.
{"formula": "MgTe2", "space_group": "Pa-3", "property": "surface energy and band edges", "of": {"face": "(1 1 0)", "terminations": ["MgTe2 (out of Mg2Te2), with Te at 1.36 Å beneath it as cut", "Te, with Mg (out of Mg2Te2) at 1.13 Å and Te at 2.25 Å beneath it as cut"]}, "method": {"name": "r²SCAN+rVV10 on a slab, with HSE06 for the band edges that are marked so", "program": "dft", "known_error": "In our tests on ten faces, ionisation energies were on average 0.4 eV off in HSE06 and 0.8 in r²SCAN, and up to 1.1 and 1.7 too low (MgO), and seven faces' affinities 0.3 and 0.4 eV off on average, and up to 0.9 and 1.2; the surface energy is untested."}, "notes": ["The band edges are the crystal's own, and leave out the face's states in the gap, which either side may hold.", "The cut isn't flat, but goes round some atoms.", "The cut breaks 11.4 Mg–Te (2.95 Å) bonds per nm², for the two new faces together.", "The slab's two sides differ, so its energy and stress are their means, and any pair of numbers is in the order of the terminations.", "The slab is bare and stoichiometric. A learned potential (PET-OMat) chose its cut and starting positions, from which r²SCAN+rVV10 relaxed it, with its middle held. A reconstruction may have been missed.", "The values leave out spin–orbit coupling.", "The remaining notes are on the crystal's structure and ground state.", "The gap in r²SCAN+rVV10 is typically 20 to 30% too narrow, by our tests."], "structure": {"cell": {"a": 7.044}, "sites": [["Mg", "4a", 0, 0, 0], ["Te", "8c", 0.3868, 0.3868, 0.3868]], "relaxed_in": "r²SCAN+rVV10", "starting_structure": "a measured one from the Crystallography Open Database", "slab": {"atoms": 60, "thickness_A": 24.9, "surface_cell": {"a": 7.04, "b": 9.96, "gamma": 90.0}}}, "values": {"mean_surface_energy_J_per_m2": 0.58, "ionisation_energy_eV": [5.32, 5.51], "electron_affinity_eV": [3.98, 4.18], "ionisation_energy_hse06_eV": [5.52, 5.73], "electron_affinity_hse06_eV": [3.71, 3.91], "filled_surface_states_above_valence_top_eV": 0.14, "mean_tensile_surface_stress_averaged_over_directions_N_per_m": 0.5, "outer_atoms_move_out_from_slab_middle_A": [{"Mg": -0.62, "Te": 0.02}, {"Te": 0.1}]}, "ground_state": {"method": "r²SCAN+rVV10", "program": "dft", "energy_above_hull_meV_per_atom": 0, "magnetic_order": "none"}, "notes_on_the_results": {"notes": ["Another cut of this face gives 0.62 J/m²."]}, "run_times": {"this_property": ["The learned potential PET-OMat, first guess at the structure, which DFT may not use (12 atoms): 11 s on 4 vCPUs (AMD EPYC).", "The learned potential PET-OMat, screening and relaxations of candidate slabs, 3 runs (at most 128 atoms): from 60 s (1 face) to 4.8 min (8 faces) on 16 vCPUs (AMD EPYC), summing to 7.2 min.", "r²SCAN+rVV10 relaxation in a fixed cell (24 atoms, 9 k-points, cell with vacuum, 4 steps): 52 s on 4 vCPUs (AMD EPYC 9R45).", "r²SCAN+rVV10 relaxation in a fixed cell, 9 runs (cell with vacuum): from 34 s (36 atoms, 6 k-points, 4 steps) to 2.4 min (72 atoms, 6 k-points, 5 steps) on 16 vCPUs (AMD EPYC), summing to 12 min.", "r²SCAN+rVV10 single point, 6 runs: from 12 s (12 atoms, 48 k-points) to 3.5 min (48 atoms, 6 k-points, cell with vacuum) on 4 vCPUs, summing to 5.3 min.", "r²SCAN+rVV10 single point, 13 runs (cell with vacuum): from 18 s (36 atoms, 4 k-points) to 82 s (72 atoms, 6 k-points) on 16 vCPUs (AMD EPYC), summing to 9.7 min.", "r²SCAN+rVV10 single point with band energies, 5 runs (cell with vacuum): from 48 s (36 atoms, 9 k-points, bands at 16 k-points) to 3.5 min (72 atoms, 6 k-points, bands at 14 k-points) on 16 vCPUs (AMD EPYC), summing to 12 min.", "r²SCAN+rVV10 single point with band energies, 2 runs (12 atoms, bands at 1 k-point): 9 s (3×3×3 k-mesh) and 10 s (54 k-points) on 4 vCPUs (AMD EPYC).", "HSE06 single point with band energies (12 atoms, 54 k-points, bands at 1 k-point): 24 s on 16 vCPUs (AMD EPYC).", "HSE06 single point, 4 runs (cell with vacuum): from 5.1 min (24 atoms, 4 k-points) to 22 min (48 atoms, 2 k-points) on 16 vCPUs (AMD EPYC), summing to 63 min.", "HSE06 single point (48 atoms, 2 k-points, cell with vacuum): 36 min on 32 vCPUs (AMD EPYC).", "Together these used 47 vCPU-hours.", "These runs were for 5 cuts of its faces together."]}}